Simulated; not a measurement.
{"formula": "Ba2Ta3WO12", "space_group": "R-3m", "property": "orbital make-up of the electronic states", "method": {"name": "r²SCAN+U (U = 3 eV on W), with Löwdin's projections of the states", "program": "our DFT code", "known_error": "In our tests on eleven compounds of Cr to Ni, VASP's U, which acts on other orbitals than our DFT code's, gave the d states 1 to 9 points more of the valence edge, in one made the lowest empty state another band's, and moved the d states' centre up by up to 0.4 eV and the anion's p down by up to 0.6 in the five where those were compared, while another choice of orbitals often changes a share by 10 to 60% of itself."}, "notes": ["Our DFT code projects the states on free atoms' orbitals, made orthogonal by Löwdin's method, and our own script averages over energy, so counts and shares are approximate.", "A shell's centre is the mean energy of the middle 80% of its filled states, over all its element's atoms, and its marks are the means around their 10% and 90% points. Its count includes its share of the bonds, so a formally empty shell has one too.", "What a shell has below the lowest energy that is counted, as in the 2s bands of N, O and F, is left out, so its count can be short.", "Energies are from the valence-band top, and states are counted down to −12 eV, or −17 for Ba 5p. A shell may have gaps between its marks, so its centre is a mean and needn't be a level. Weight in a distant band can pull a mark far out, and the centre too.", "The U lowers the filled states of the shell that it acts on and raises the empty ones, so these figures depend on its size.", "The shares of the highest filled and the lowest empty state are means over any states that are degenerate with them. Those within 0.3 eV can differ, since a flatter band nearby can outweigh that state.", "The rest of the states lies in shells that aren't named, such as most elements' outer s, or in no orbital, as between the atoms. Most metals' empty p shells aren't projected on, so their neighbours' counts and shares take in part of that weight.", "The empty d shell of Ba is projected on for the shares, and not for the counts.", "The d shell of Ba is wide enough to take in part of the neighbours' states, so its weight in the filled states can be too high.", "These states are calculated without spin–orbit coupling, which would split Ba 5p, Ta 5d and W 5d.", "The remaining notes are on the crystal's structure and ground state.", "The gap in r²SCAN+U may be too narrow, but a U on Mo or W can also open a gap in a crystal that is really a metal.", "The magnetic orders were compared without spin–orbit coupling, which is strong on W, and can change which is lowest.", "r²SCAN+U can choose the wrong magnetic order, or give one to a crystal that really has none.", "A U can give moments to a compound with one d electron that really has none, as it does the metal SrVO₃, and VO₂, whose ions really pair."], "caution": "The crystal's structure or ground state is in some doubt; see the notes after the results.", "structure": {"cell": {"a": 7.41, "c": 17.745}, "sites": [["Ba", "6c", 0, 0, 0.3284], ["Ta", "9d", 0.5, 0, 0.5], ["W", "3a", 0, 0, 0], ["O", "18h", 0.1229, 0.8771, 0.193], ["O", "18h", 0.1297, 0.8703, 0.9414]], "relaxed_in": "r²SCAN+U (U = 3 eV on W)", "starting_structure": "a calculated one from the Alexandria database"}, "values": {"filled_shells": {"Ba 5p": {"electrons_per_atom": 5.9, "centre_eV": -13.45, "lower_mark_eV": -13.6, "upper_mark_eV": -13.3}, "Ta 5d": {"electrons_per_atom": 2.3, "centre_eV": -5.51, "lower_mark_eV": -7.0, "upper_mark_eV": -3.5}, "W 5d": {"electrons_per_atom": 3.2, "centre_eV": -5.14, "lower_mark_eV": -7.3, "upper_mark_eV": -0.2}, "O 2p": {"electrons_per_atom": 5.0, "centre_eV": -4.13, "lower_mark_eV": -6.6, "upper_mark_eV": -2.4}}, "shares_within_0.3_eV_of_the_valence_band_top_percent": {"W 5d": 53, "O 2p": 35, "Ba 5d": 4, "Ta 5d": 3, "the rest": 4}, "shares_within_0.3_eV_of_the_conduction_band_bottom_percent": {"W 5d": 56, "Ta 5d": 20, "O 2p": 17, "Ba 5d": 4, "the rest": 4}, "shares_of_the_highest_filled_state_percent": {"W 5d": 53, "O 2p": 36, "Ba 5d": 4, "Ta 5d": 3, "the rest": 4}, "shares_of_the_lowest_empty_state_percent": {"W 5d": 47, "Ta 5d": 36, "O 2p": 12, "the rest": 4}}, "ground_state": {"method": "r²SCAN+U", "program": "our DFT code", "energy_above_hull_meV_per_atom": 107, "magnetic_order": "antiferromagnetic"}, "notes_on_the_results": {"notes": ["The highest energy at which Ba 5p holds most of the states is −13.32 eV, and the next band begins 5.65 eV above that.", "The remaining notes are on the crystal's structure and ground state.", "The spins lie 7.3 Å or more apart and hardly couple, so they would be paramagnetic at all but the lowest temperatures.", "The electrons with a U may settle in several states, and this is the lowest that a search found in this cell.", "The ground state's band edges weren't searched for again with spin–orbit coupling, so its gap with that may be too wide."]}, "run_times": {"this_property": ["Our DFT code, r²SCAN+U single point with density of states, 2 runs (36 atoms, 4×4×4 k-mesh, 9×9×9 k-mesh for the density of states, spin-polarised): 1.7 to 1.8 min each on 16 vCPUs (AMD EPYC).", "Of these, the runs added for the analysis of the shells (methods run: r²SCAN+U) used 27 vCPU-minutes.", "Of these, the runs added for the analysis of the band edges (methods run: r²SCAN+U) used 29 vCPU-minutes.", "A calculation may also rest on runs that weren't added for it."]}}